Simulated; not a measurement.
{"formula": "La2TaIr4Si3", "space_group": "P-4m2", "property": "optical response and colour of a metal", "method": {"name": "r²SCAN", "program": "dft", "known_error": "In our tests on 21 metals, its reflectance near 633 nm missed the measured one by 4 percentage points in the median, but by 19 to 28 in copper, TiN and AuAl₂, and in an earlier test by 38 in VN."}, "notes": ["The spectrum is that of independent particles, without local fields or spin–orbit coupling. The free electrons' damping isn't calculated, but taken as 0.1 eV. The transitions between bands are smeared by 0.1 eV, and their lifetimes, which would smooth peaks and dips, are left out.", "A reflectance is a flat surface's at normal incidence, and the colour is that of its mirror reflection in daylight. They and ε are means over polarisations. The film is free-standing and has that mean ε, and the sunlight is AM1.5G. The sphere is far smaller than the wavelength, and a value for a range is a mean over photon energy. The dip is the lowest clear local minimum from 390 to 750 nm, and its place is only rough.", "r²SCAN misplaces the f levels of La, so the transitions from or to them are unreliable.", "The lowest plasmon is taken as the first energy at which ε₁ rises through zero with an ε₂ under 2, or under 5 if that zero is sharp. The strongest peak of energy loss can lie far higher. Over 8 eV ε₁ often grazes zero, so the plasmon can be many eV wide, and another zero could have counted. Its energy hasn't been tested against measurement."], "structure": {"cell": {"a": 4.194, "c": 10.393}, "sites": [["La", "2g", 0, 0.5, 0.2564], ["Ta", "1a", 0, 0, 0], ["Ir", "1c", 0.5, 0.5, 0.5], ["Ir", "1d", 0, 0, 0.5], ["Ir", "2g", 0, 0.5, 0.8614], ["Si", "1b", 0.5, 0.5, 0], ["Si", "2g", 0, 0.5, 0.6222]], "relaxed_in": "r²SCAN", "starting_structure": "a calculated one from the Alexandria database"}, "values": {"unscreened_plasma_energy_of_free_electrons_eV": 2.39, "least_unscreened_plasma_energy_over_polarisations_eV": 1.3, "polarisation_of_plasmon_and_onset": "across c", "lowest_plasmon_eV": 16.23, "interband_onset_eV": null, "reflectance_percent": {"450 nm": 45, "550 nm": 41, "633 nm": 42, "650 nm": 43}, "permittivity_at_633_nm": {"ε1": 7.6, "ε2": 13}, "dip_in_reflectance": {"wavelength_nm": 590, "reflectance_percent": 41}, "interband_ε2": {"0.5 eV": 49, "0.75 eV": 33, "1 eV": 30, "1.25 eV": 20, "1.5 eV": 18, "2 eV": 13, "3 eV": 15, "5 eV": 12}, "colour_CIELAB": {"L*": 70, "a*": 2, "b*": -4, "C*": 4}, "sunlight_absorbed_by_an_opaque_piece_percent": 52, "daylight_through_a_10_nm_film_percent": 31, "width_of_hyperbolic_range_eV": 0.0, "absorption_of_a_small_sphere_in_water_um2_per_um3": {"400 to 700 nm": 11, "700 to 1350 nm": 5.7}, "mean_interband_ε2_from_800_to_2500_nm": 28}, "ground_state": {"method": "r²SCAN", "program": "dft", "energy_above_hull_meV_per_atom": 13, "magnetic_order": "none"}, "notes_on_the_results": {"notes": ["The free electrons' plasma energy is 2.39 eV (2.8 across c and 1.3 along c). The plasmon is given for light polarised across c, where the crystal conducts best. That polarisation's ε₁ first rises through zero at 0.97 eV, but with an ε₂ of 18 that is too damped to count as a plasmon. The lowest zero that is sharp, or has little loss, is the plasmon at 16.23 eV.", "Up to 8 eV, the mean ε₂ of the transitions between bands has a local peak of 17 at 3.2 eV. For light polarised across c, the ε₂ of the transitions between bands is already over 1 at 0.3 eV, the lowest energy that is looked at, so no onset is given. A clear window, in which it stays under 1 just above the plasmon, is looked for only where the plasmon lies under 5 eV.", "The absorption of a small sphere of it in water has no strong, clear peak between 0.5 and 5 eV, but rises to 38 μm² per μm³ by 5 eV. The sphere's plasmon needs ε₁ near −3.5 and a small ε₂.", "From 5.39 eV to 6.30 eV, ε₁ is negative for one polarisation and positive for another, and that is the widest of several such stretches. But to count as hyperbolic it has to be larger in size than ε₂ in both, and no such range is 0.05 eV wide. Within that stretch it comes nearest at 6.12 eV, where ε is 0.86 + 9.6i across c and −2.1 + 8.5i along c."]}, "run_times": {"this_property": ["r²SCAN single point with independent-particle optics (10 atoms, 384 k-points, 103 empty bands, k·p interpolation between the k-points): 39 min on 4 vCPUs (AMD EPYC)."]}}